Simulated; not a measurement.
{"formula": "Ca2RhZn3", "space_group": "R-3m", "property": "surface energy and work function", "of": {"face": "(0 0 0 1)", "termination": "half a plane of Rh, with Ca at 0.52 Å beneath it as cut"}, "method": {"name": "r²SCAN on a slab", "program": "dft", "known_error": "In our r²SCAN tests, work functions were 0.2 eV too low on average and up to 0.7 (37 faces of 16 crystals), and five elements' mean surface energies within 21% of measurement; compounds' are untested."}, "notes": ["The surface stress is rough: in our test on one face of a metal, it went from 0.8 to 1.9 N/m with the mesh and the thickness.", "The cut leaves half of one plane on each side, and a face that ends in a whole plane can have very different values.", "The cut breaks 23.9 Ca–Zn (3.15 Å), 12.0 Ca–Ca (3.28 Å), 12.0 Ca–Rh (3.15 Å) and 12.0 Rh–Zn (2.71 Å) bonds per nm², for the two new faces together.", "The slab is bare and stoichiometric. A learned potential (PET-OMat) chose its cut and starting positions, from which r²SCAN relaxed it. A reconstruction may have been missed, and no other thickness was tried."], "caution": "The crystal's structure or ground state is in some doubt; see the notes after the results.", "structure": {"cell": {"a": 5.382, "c": 13.322}, "sites": [["Ca", "6c", 0, 0, 0.3722], ["Rh", "3a", 0, 0, 0], ["Zn", "9d", 0.5, 0, 0.5]], "relaxed_in": "r²SCAN", "starting_structure": "a calculated one from the Alexandria database", "slab": {"atoms": 48, "thickness_A": 17.8, "surface_cell": {"a": 5.38, "b": 9.32, "gamma": 90.0}}}, "values": {"surface_energy_J_per_m2": 1.0, "work_function_eV": 2.6, "tensile_surface_stress_averaged_over_directions_N_per_m": 0.1, "outer_atoms_move_out_from_slab_middle_A": {"Rh": -0.69}}, "ground_state": {"method": "r²SCAN", "program": "dft", "energy_above_hull_meV_per_atom": 25, "magnetic_order": "none"}, "notes_on_the_results": {"notes": ["Another cut of this face gives 1.09 J/m², as the mean of its two sides.", "The remaining notes are on the crystal's structure and ground state.", "The crystal lies 25 meV per atom above another structure of this formula, one built by analogy with a form of Ca₂RhAl₃, in space group P6_3/mmc."]}, "run_times": {"this_property": ["The learned potential PET-OMat, first guess at the structure, which DFT may not use (6 atoms): 8 s on 4 vCPUs (AMD EPYC).", "The learned potential PET-OMat, screening and relaxations of candidate slabs, 3 runs (at most 112 atoms): from 44 s (1 face) to 5.2 min (12 faces) on 16 vCPUs (AMD EPYC), summing to 6.8 min.", "r²SCAN relaxation in a fixed cell (24 atoms, 49 k-points, cell with vacuum, 4 steps): 1.7 min on 4 vCPUs (AMD EPYC 9R45).", "r²SCAN relaxation in a fixed cell (48 atoms, 28 k-points, cell with vacuum, 4 steps): 62 s on 16 vCPUs (AMD EPYC).", "r²SCAN relaxation in a fixed cell (48 atoms, 28 k-points, cell with vacuum, 5 steps): 5 s on one H100 GPU.", "r²SCAN single point, 3 runs (cell with vacuum): from 47 s (48 atoms, 55 k-points) to 67 s (48 atoms, 60 k-points) on 16 vCPUs (AMD EPYC), summing to 2.8 min.", "r²SCAN single point, 3 runs: from 35 s (6 atoms, 1,815 k-points) to 90 s (12 atoms, 900 k-points) on 4 vCPUs (AMD EPYC 9R45), summing to 3.2 min.", "r²SCAN relaxation in a fixed cell, 3 runs (cell with vacuum): from 29 s (24 atoms, 49 k-points, 4 steps) to 2.6 min (48 atoms, 28 k-points, 5 steps) on 16 vCPUs, summing to 3.8 min.", "r²SCAN single point, 4 runs: from 17 s (24 atoms, 121 k-points, cell with vacuum) to 2.2 min (48 atoms, 66 k-points, cell with vacuum) on 16 vCPUs, summing to 4.2 min.", "r²SCAN single point, 2 runs (6 atoms): 51 s (1,815 k-points) and 83 s (1,870 k-points) on 4 vCPUs (Intel Xeon).", "Together these used 5.5 vCPU-hours and 5 s of an H100.", "These runs were for 6 cuts of its faces together."]}}